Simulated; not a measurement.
{"formula": "V2MnNi9", "space_group": "P4/mmm", "property": "orbital make-up of the electronic states", "method": {"name": "r²SCAN, with Löwdin's projections of the states", "program": "our DFT code", "known_error": "In our tests on 61 crystals, our DFT code and VASP agreed within 0.05 eV on a centre and 1 point on a share nine times in ten, but another choice of orbitals often changes a share by 10 to 60% of itself, and typically moves a centre by 0.1 eV, or by 0.3 for an early metal's d and 0.7 for a metal's p."}, "notes": ["Our DFT code projects the states on free atoms' orbitals, made orthogonal by Löwdin's method, and our own script averages over energy, so counts and shares are approximate.", "A shell's centre is the mean energy of the middle 80% of its filled states, over all its element's atoms, and its marks are the means around their 10% and 90% points. Its count includes its share of the bonds, so a formally empty shell has one too.", "Energies are from the Fermi level, and states are counted down to −12 eV, or −17 for V 3d. A shell may have gaps between its marks, so its centre is a mean and needn't be a level. Weight in a distant band can pull a mark far out, and the centre too.", "Densities of states are of both spins, and are converged to about 5%, except beside narrow peaks and in dips. Those at the Fermi level are averaged over about 0.1 eV, so beside a steep edge they take in its tail.", "The rest of the states lies in shells that aren't named, such as most elements' outer s, or in no orbital, as between the atoms. Most metals' empty p shells aren't projected on, so their neighbours' counts and shares take in part of that weight.", "The remaining notes are on the crystal's structure and ground state.", "r²SCAN can give a metal moments that are too large, or that the real one lacks, and can choose the wrong order."], "caution": "The crystal's structure or ground state is in some doubt; see the notes after the results.", "values": {"filled_shells": {"V 3d": {"electrons_per_atom": 3.9, "centre_eV": -3.04, "lower_mark_eV": -5.0, "upper_mark_eV": -0.9}, "Mn 3d": {"electrons_per_atom": 5.6, "centre_eV": -2.97, "lower_mark_eV": -4.9, "upper_mark_eV": -1.0}, "Ni 3d": {"electrons_per_atom": 8.8, "centre_eV": -2.44, "lower_mark_eV": -4.3, "upper_mark_eV": -0.9}}, "states_at_the_fermi_level_per_eV_per_atom": 0.36, "mean_states_per_eV_per_atom_in_ranges_from_the_fermi_level": {"−1.5 to 0 eV": 1.24, "−0.3 to 0 eV": 0.38, "0 to 0.3 eV": 0.94, "0 to 1.5 eV": 1.11}, "shares_at_the_fermi_level_percent": {"V 3d": 44, "Ni 3d": 44, "Mn 3d": 1, "the rest": 11}, "states_at_the_fermi_level_per_eV_per_atom_of_its_element": {"V 3d": 0.95, "Mn 3d": 0.064, "Ni 3d": 0.21}}, "structure": {"cell": {"a": 3.527, "c": 10.597}, "sites": [["V", "2g", 0, 0, 0.3293], ["Mn", "1a", 0, 0, 0], ["Ni", "1c", 0.5, 0.5, 0], ["Ni", "2e", 0, 0.5, 0.5], ["Ni", "2h", 0.5, 0.5, 0.3376], ["Ni", "4i", 0, 0.5, 0.1734]], "relaxed_in": "r²SCAN", "starting_structure": "a calculated one from the Alexandria database"}, "ground_state": {"method": "r²SCAN", "program": "our DFT code", "energy_above_hull_meV_per_atom": 21, "magnetic_order": "ferromagnetic", "kind_of_order_is_decided_in_this_method": false}, "notes_on_the_results": {"notes": ["Within 1.5 eV of the Fermi level the density of states, per eV and atom and averaged over about 0.1 eV, is highest (2.34) at the lower end of that range. Within 1.5 eV of the Fermi level it is lowest (0.32) at −0.05 eV.", "The remaining notes are on the crystal's structure and ground state.", "The magnetic order is undecided, since the lowest states are too close to rank with confidence."]}, "run_times": {"this_property": ["Our DFT code, r²SCAN single point with density of states (12 atoms, 400 k-points, 2,527-point k-mesh for the density of states, spin-polarised): 58 s on 16 vCPUs (AMD EPYC)."]}}